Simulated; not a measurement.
{"formula": "Cr2CoIr", "space_group": "I4/mmm", "property": "altermagnetism and spin splitting", "method": {"name": "r²SCAN", "program": "dft", "known_error": "Its classing of a given order agreed with a second analysis for all 137 antiferromagnets in our tests, so it is as sure as the calculated order and structure."}, "notes": ["The values leave out spin–orbit coupling.", "The remaining notes are on the crystal's structure and ground state.", "r²SCAN puts the magnetic metals Cr, Fe and Co too low in energy beside many of their compounds, so one that has been made can seem unstable, most of all where that element is among its competing phases.", "r²SCAN can give a metal moments that are too large, or that the real one lacks, and can choose the wrong order.", "r²SCAN's large moments on Cr made several metals' volumes over 5% too large in our tests."], "caution": "The crystal's structure or ground state is in some doubt; see the notes after the results.", "structure": {"cell": {"a": 3.652, "c": 7.689}, "sites": [["Cr", "4d", 0, 0.5, 0.25], ["Co", "2a", 0, 0, 0], ["Ir", "2b", 0, 0, 0.5]], "relaxed_in": "r²SCAN", "starting_structure": "a calculated one from the Alexandria database"}, "values": {"is_altermagnet": false, "largest_spin_moment_within_a_sphere_μB": 2.63}, "ground_state": {"method": "r²SCAN", "program": "dft", "energy_above_hull_meV_per_atom": 102, "magnetic_order": "antiferromagnetic"}, "notes_on_the_results": {"notes": ["In the calculated order, spins are opposed in all of the Cr–Cr pairs at 2.58 Å and in half of the Co–Cr pairs at 2.65 Å. The real crystal's pattern can be another.", "It isn't an altermagnet, since a translation takes one spin's atoms to the other's, which makes the two spins' bands the same at every k-point. None of the orders that were searched is one.", "The remaining notes are on the crystal's structure and ground state.", "In its magnetic order, a distortion strains the crystal by up to 2.2% and shifts atoms by up to 0.02 Å, which is averaged out in the structure that is given."]}}